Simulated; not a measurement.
{"formula": "Ca4Al6WO16", "space_group": "I-43m", "property": "band gap", "method": {"name": "HSE06, without phonons or spin–orbit coupling, but for the values that name the coupling", "program": "dft"}, "notes": ["The change that spin–orbit coupling makes to the gap is from HSE06 made self-consistent with it.", "The remaining notes are on the crystal's structure and ground state.", "A real form can lie above another if it is made at high pressure or temperature. DFT can also misrank two forms, as r²SCAN puts rutile above anatase, and hcp Co above bcc."], "values": {"band_gap_eV": 5.54, "gap_type": "direct", "valence_top_at": "Γ", "conduction_bottom_at": "Γ", "least_direct_gap_eV": 5.54, "band_gap_with_spin_orbit_eV": 5.54, "least_direct_gap_with_spin_orbit_eV": 5.54}, "structure": {"cell": {"a": 9.362}, "sites": [["Ca", "8c", 0.2501, 0.2501, 0.2501], ["Al", "12d", 0.25, 0.5, 0], ["W", "2a", 0, 0, 0], ["O", "8c", 0.3906, 0.3906, 0.3906], ["O", "24g", 0.1542, 0.1542, 0.458]], "relaxed_in": "r²SCAN", "starting_structure": "a calculated one from the Open Quantum Materials Database"}, "ground_state": {"method": "r²SCAN", "program": "dft", "energy_above_hull_meV_per_atom": 53, "band_gap_eV": 4.5, "band_gap_with_spin_orbit_eV": 4.5, "magnetic_order": "none"}, "notes_on_the_results": {"notes": ["The remaining notes are on the crystal's structure and ground state.", "Another structure of this formula, one from the Materials Project in space group I-4, lies 17 meV per atom below the crystal."], "on_the_method": {"known_error": "In our tests on 35 oxides of early transition metals to which it gave over 4 eV, HSE06's gap was always wider than the measured one, mostly an edge of absorption, by 1.0 eV on average."}}, "run_times": {"this_property": ["HSE06 single point with band energies (27 atoms, 3×3×3 k-mesh, bands at 3 k-points): 32 s on 16 vCPUs (AMD EPYC).", "HSE06 single point (27 atoms, 2×2×2 k-mesh): 13 s on 16 vCPUs (AMD EPYC).", "HSE06+SOC single point (27 atoms, 2×2×2 k-mesh): 53 s on 16 vCPUs (AMD EPYC).", "Together these used 26 vCPU-minutes."]}}